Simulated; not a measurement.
{"formula": "SrAgCrSe3", "space_group": "P2_1/m", "property": "magnetic ordering temperature, exchange couplings and magnons", "method": {"name": "r²SCAN fit to collinear orders' energies, with a classical Monte Carlo", "program": "The DFT code and UppASD 6.0.2", "known_error": "On insulators in our tests, it came within a quarter of the measured ordering temperature for 8 of 17, and was mostly too high."}, "notes": ["These values belong to the calculated collinear order, which may well not be the real one, and another order would have others.", "The couplings are from the energies of collinear orders, with the relaxed crystal held. 14 runs were made, in cells of up to 24 atoms. The k-meshes have 36 to 72 points.", "The model leaves out anisotropy, which can hold a collinear order against a small gain.", "The Curie–Weiss temperature is much rougher than an ordering temperature, and can have the wrong sign where couplings compete.", "A coupling's neighbours are the number of such pairs that an atom of its first site has, on average.", "With the same couplings, quantum spins S would have mean-field and Curie–Weiss temperatures (S + 1)/S times as large as these classical ones.", "For Cr, Mn, Fe and Ni, r²SCAN's couplings are about 1.2 to 2.2 times too strong (judging by Alaei et al., arXiv:2504.15764). Classical spins order too low, which partly hides that in the temperature.", "The remaining notes are on the crystal's structure and ground state.", "r²SCAN can choose the wrong magnetic order, or give one to a crystal that really has none."], "caution": "Some of these results are doubtful; see the notes after them.", "values": {"curie_temperature_K": null, "mean_field_temperature_K": null, "curie_weiss_temperature_K": 239, "model_keeps_the_order": false, "magnon_bandwidth_meV": null, "mean_spins_with_what_they_induce_μB": {"Cr": 3.0}, "chief_couplings": [{"pair": "Cr–Cr", "distance_Å": 3.8, "neighbours": 2, "J_meV": 13.3}, {"pair": "Cr–Cr", "distance_Å": 3.99, "neighbours": 2, "J_meV": 17.8}, {"pair": "Cr–Cr", "distance_Å": 6.7, "neighbours": 2, "J_meV": 0.6}, {"pair": "Cr–Cr", "distance_Å": 7.25, "neighbours": 2, "J_meV": -0.8}]}, "structure": {"cell": {"a": 7.674, "b": 3.991, "c": 9.308, "beta": 107.11}, "sites": [["Ag", "2e", 0.089, 0.25, 0.0967], ["Sr", "2e", 0.2301, 0.25, 0.7726], ["Cr", "2e", 0.6736, 0.25, 0.6487], ["Se", "2e", 0.1087, 0.25, 0.3789], ["Se", "2e", 0.5493, 0.25, 0.3678], ["Se", "2e", 0.7037, 0.25, 0.9499]], "relaxed_in": "r²SCAN", "starting_structure": "a calculated one from the Open Quantum Materials Database"}, "ground_state": {"method": "r²SCAN", "program": "dft", "energy_above_hull_meV_per_atom": 78, "magnetic_order": "ferromagnetic", "kind_of_order_is_decided_in_this_method": false}, "notes_on_the_results": {"notes": ["They are fitted to E = −Σ J e·e over pairs of unit vectors, so a positive J favours parallel spins. There are 5 couplings, out to 7.7 Å, which take in those of longer bonds. Of the couplings, 1 is too small to tell from none, and taken as none. The fit has no separate term for one bond within that reach, at 6.80 Å, so its coupling is either missing or taken in by others. The fit misses the energies by 0.24 meV per spin, where those energies span 49 meV per spin.", "All of one atom's couplings add up to: Cr +61.8 meV.", "Cooled in UppASD, the model ends in another collinear order, 1.5 meV per spin below this order. That gain is 4.6% of the cooled state's energy. In that state the Cr–Cr pairs at 7.25 Å that are parallel in this order have a mean cosine of −1.00.", "In a classical Monte Carlo (UppASD) the cooled state orders at 98 K, against 251 K in mean field. Since that state isn't the collinear order that was calculated, neither of its temperatures is given as a value. In one direction its order has next to no stiffness, since its layers or chains are hardly coupled or since couplings cancel, and a lone layer or chain of such spins never quite orders. So the Monte Carlo's figure is only an estimate: the temperature at which the order spreads across the finite sample that was simulated, or across one of its layers. Whether and where the real crystal orders would depend on its anisotropy and on quantum fluctuations, which are left out.", "The remaining notes are on the crystal's structure and ground state.", "The magnetic order is undecided, since the lowest states are too close to rank with confidence.", "The gap depends on the order: in r²SCAN and on the same k-points, another state, with opposed spins and no net moment, has a gap that is 0.10 eV wider.", "Without a U, the gap in r²SCAN of a compound with moments on an open d shell can be several times too narrow."]}, "run_times": {"this_property": ["r²SCAN single point, 2 runs (12 atoms, 72 k-points, spin-polarised): 30 to 41 s each on 4 vCPUs (AMD EPYC).", "r²SCAN single point, 12 runs (24 atoms, spin-polarised): from 12 s (40 k-points) to 41 s (48 k-points) on 16 vCPUs (AMD EPYC), summing to 4.5 min.", "UppASD, classical Heisenberg Monte Carlo temperature scan with the model's ground state (2 spins and 8 couplings per cell, supercells of some thousands of spins): 32 s on 16 vCPUs (AMD EPYC).", "Together these used 85 vCPU-minutes."]}}